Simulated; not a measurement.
{"material": "amorphous SiO₂/largely crystalline HfO₂ with an oxide layer of 50% Li and 50% Nb", "family": "dipole layers between amorphous silica and largely crystalline hafnia", "design": {"dopant": "Li", "codopant": "Nb", "share": 50}, "added_cations_1e14_per_cm2": {"Li": 3.63, "Nb": 3.63}, "method": "Learned potentials made this structure. NEP89 quenched the two films, and PET-MAD relaxed them, and then, with every mass set to 25 u, melted the middle of the stack at 5000 K, held it at 3200 K for 4.5 ps, cooled it to 1400 K in 9 ps and then to 100 K, and relaxed it. r²SCAN at 500 eV (PAW, Γ point, dipole correction) then relaxed it for up to 12 steps, towards 0.12 eV/Å. Atoms tagged 0 stayed where the potentials put them, and those tagged 2 moved as one body. The undoped stacks' and crystalline oxides' values were calculated beforehand in the DFT code, with the same PAW files. A threshold shift is the vacuum step of a blank, which is the same stack with a layer of HfO₂, less this stack's.", "check_against_measurements": "This method missed its check: for six elements, differences between mean shifts were 0.32 V off, where 0.25 was allowed and predicting no change gives 0.44. That supports a large change's direction, and not its size. The other quantities are unchecked. No measured shift was compared for Li. No measured shift was compared for Nb.", "limits": "There is no silicon channel, gate metal or fixed charge, and the layer was put at the interface by hand. The potentials have no explicit long-range electrostatics. PET-MAD's energies favour large dipoles more than r²SCAN's do, so it probably exaggerates differences between layers. The slab's free faces can set its gap. The melt's height is fixed by an assumed volume for each oxide, which the added thickness mostly repeats.", "note": "This is one small glass. Its step scatters from glass to glass by 0.6 to 1.2 V, depending on the layer, so only the mean of many is a prediction. A state's shares are as the DFT code divides it among the atoms, and another division would give other shares.", "zero_of_the_shifts": "The blank only adds HfO₂ to HfO₂, which should shift nothing, yet its vacuum step lies 0.26 ± 0.05 V from that of the stack with no layer, for an unknown cause. So the zero of these shifts is unsure by about that much, and those from the blank were mostly more negative than the measured ones.", "threshold_shift_of_all_cells_V": {"mean": -0.575, "standard_error": 0.079, "cells": 125, "mean_from_the_stack_with_no_layer": -0.315}, "r2SCAN": {"vacuum_step_hafnia_less_silica_eV": -1.503, "slab_gap_eV": 3.192, "highest_filled_state_shares": {"O": 0.92, "Si": 0.04, "Hf": 0.0, "Li": 0.03, "Nb": 0.01}, "lowest_empty_state_shares": {"O": 0.33, "Si": 0.01, "Hf": 0.02, "Li": 0.0, "Nb": 0.64}, "threshold_shift_V": -0.5, "largest_force_left_eV_per_angstrom": 0.091, "dopants": {"Li": {"effective_coordination_number": 2.83, "oxygen_bond_angstrom": 1.914, "share_of_its_oxygens_on_Si": 0.6, "share_of_its_oxygens_on_Hf": 0.5}, "Nb": {"effective_coordination_number": 4.66, "oxygen_bond_angstrom": 1.923, "share_of_its_oxygens_on_Si": 0.41, "share_of_its_oxygens_on_Hf": 0.53}}, "Si_O_Si_bridges": 43, "oxygens_on_one_Si": 10, "O_O_bonds": 0}, "structure_from_the_learned_potentials": {"cell_angstrom": [10.5, 10.5, 29.0], "elements": "O O Si O Si Si Si O O O O Si O O O O O O O Si O Si O Si O Si Si O O Si O Si O O O O O Si O O Si O Si Si O O Si O O O O Si Si O O O Si O Si O O O O O O O O Si O Si Si O Hf O O Hf O Hf O O Hf O Hf O O O O O Hf Hf O O Hf O O O O Hf O O Hf O O O O O O O Hf Hf O O O O Hf O Hf O Hf Hf O O Hf Hf Hf O O Hf O O Hf O Hf O O O O Hf O Hf O O O O Li Li O O Li Nb Li Nb O O Nb O O O Nb O O O O O", "tags": "01110001101101101001010101101101101111000100010111111011000110001001110122111111122221211221121121211211112212212122222112221121222221112211212111111111111111111111", "positions_angstrom": [[1.367, 3.552, 9.106], [0.514, 5.504, 10.543], [6.909, 4.824, 9.65], [4.554, 4.494, 12.615], [2.68, 0.043, 7.311], [1.785, 3.06, 7.61], [7.221, 2.867, 5.994], [4.639, 9.864, 12.893], [9.013, 10.019, 11.007], [1.906, 1.447, 7.543], [6.507, 8.808, 11.324], [5.003, 8.612, 11.933], [5.672, 4.278, 8.698], [10.25, 5.995, 18.476], [4.999, 7.169, 12.673], [3.459, 10.0, 8.657], [1.206, 2.868, 16.353], [0.466, 3.497, 6.684], [2.461, 7.602, 8.636], [1.629, 4.054, 15.297], [6.526, 1.433, 5.593], [0.963, 8.189, 13.425], [8.234, 2.994, 7.347], [7.432, 9.974, 10.661], [9.153, 5.465, 6.617], [5.628, 5.689, 12.447], [7.132, 1.415, 12.853], [6.089, 9.77, 6.827], [6.884, 0.844, 11.356], [4.283, 0.893, 13.445], [8.081, 5.749, 8.935], [10.271, 9.019, 10.843], [10.227, 3.069, 11.163], [5.876, 3.805, 6.207], [2.566, 3.617, 14.081], [9.548, 7.554, 10.937], [6.257, 5.61, 10.943], [0.972, 3.96, 10.58], [10.291, 7.312, 7.93], [7.688, 7.738, 7.405], [4.943, 3.433, 7.518], [7.961, 0.352, 13.805], [8.811, 6.591, 7.738], [9.366, 3.856, 6.464], [3.839, 0.305, 6.163], [3.865, 8.485, 10.784], [5.399, 0.698, 6.56], [2.271, 3.899, 11.496], [8.964, 5.161, 12.097], [6.659, 5.555, 13.743], [5.491, 4.967, 16.372], [10.112, 6.23, 11.672], [8.75, 3.626, 11.577], [5.242, 8.067, 8.617], [7.74, 3.592, 10.309], [2.176, 5.253, 16.164], [3.756, 8.474, 9.189], [8.5, 3.417, 5.075], [6.584, 8.789, 7.995], [3.667, 1.935, 12.338], [0.504, 6.68, 12.941], [1.533, 9.385, 7.014], [3.312, 3.668, 7.308], [7.314, 9.8, 9.044], [5.759, 1.617, 13.675], [0.505, 9.265, 9.407], [5.182, 1.82, 7.75], [8.6, 0.834, 15.201], [8.053, 2.754, 12.756], [3.294, 3.477, 12.639], [1.046, 8.33, 8.193], [0.831, 9.13, 12.07], [8.469, 9.582, 22.391], [4.971, 0.517, 23.918], [6.808, 6.402, 18.156], [1.636, 0.079, 18.58], [1.375, 9.27, 20.145], [5.046, 5.225, 18.511], [8.463, 6.686, 20.085], [5.055, 6.71, 20.043], [10.259, 2.57, 19.804], [10.216, 5.45, 22.109], [1.464, 4.33, 22.395], [3.219, 0.194, 22.106], [3.217, 5.441, 22.1], [1.083, 7.359, 16.823], [10.219, 0.199, 22.098], [7.945, 2.222, 15.803], [1.774, 5.452, 18.242], [6.718, 6.917, 23.491], [1.466, 0.516, 23.919], [8.094, 7.534, 15.879], [4.919, 0.078, 18.51], [1.464, 2.958, 23.869], [3.257, 1.27, 18.205], [10.094, 1.44, 15.132], [4.963, 2.959, 23.873], [8.427, 5.158, 18.564], [3.216, 2.915, 21.913], [6.755, 9.037, 18.232], [6.712, 2.544, 19.877], [8.466, 5.769, 23.925], [8.38, 9.28, 20.285], [1.376, 4.048, 19.995], [3.476, 6.569, 18.143], [1.528, 1.525, 20.068], [10.217, 8.172, 21.912], [6.717, 8.171, 21.908], [6.77, 7.77, 19.867], [10.218, 6.92, 23.497], [4.968, 5.768, 23.914], [4.984, 4.042, 20.265], [10.219, 2.923, 21.911], [8.521, 4.011, 20.254], [3.219, 6.914, 23.488], [3.218, 8.167, 21.904], [10.219, 1.666, 23.493], [6.719, 0.198, 22.101], [6.719, 1.664, 23.496], [3.219, 2.706, 19.773], [8.485, 1.484, 20.126], [8.469, 0.516, 23.919], [1.468, 9.581, 22.39], [3.218, 1.664, 23.497], [10.274, 7.652, 19.823], [6.696, 3.813, 18.35], [8.467, 8.211, 23.864], [3.344, 7.89, 19.758], [4.967, 8.209, 23.862], [8.47, 2.958, 23.866], [4.967, 4.326, 22.394], [6.719, 5.445, 22.103], [8.468, 4.333, 22.396], [5.051, 9.303, 20.197], [6.761, 1.12, 18.29], [9.716, 3.48, 17.977], [1.47, 8.21, 23.863], [4.969, 9.58, 22.39], [4.943, 1.508, 20.016], [8.479, 0.017, 18.693], [1.47, 5.768, 23.92], [10.239, 0.953, 18.405], [6.713, 2.919, 21.915], [1.634, 6.773, 19.885], [1.626, 1.118, 15.406], [3.402, 9.461, 15.015], [1.133, 10.069, 16.605], [3.31, 0.747, 14.669], [6.457, 2.666, 16.806], [9.692, 3.21, 16.065], [2.662, 6.95, 15.62], [10.473, 8.643, 16.339], [10.266, 8.711, 14.448], [8.424, 10.143, 16.317], [6.667, 8.853, 16.339], [8.329, 4.826, 16.325], [2.324, 8.173, 14.229], [3.295, 9.264, 18.302], [6.858, 5.898, 15.595], [3.34, 4.041, 18.29], [5.567, 7.536, 15.679], [9.736, 8.796, 18.205], [0.044, 4.33, 14.801], [5.404, 10.219, 16.389]]}, "structure_after_r2SCAN": {"cell_angstrom": [10.5, 10.5, 29.0], "elements": "O O Si O Si Si Si O O O O Si O O O O O O O Si O Si O Si O Si Si O O Si O Si O O O O O Si O O Si O Si Si O O Si O O O O Si Si O O O Si O Si O O O O O O O O Si O Si Si O Hf O O Hf O Hf O O Hf O Hf O O O O O Hf Hf O O Hf O O O O Hf O O Hf O O O O O O O Hf Hf O O O O Hf O Hf O Hf Hf O O Hf Hf Hf O O Hf O O Hf O Hf O O O O Hf O Hf O O O O Li Li O O Li Nb Li Nb O O Nb O O O Nb O O O O O", "tags": "01110001101101101001010101101101101111000100010111111011000110001001110122111111122221211221121121211211112212212122222112221121222221112211212111111111111111111111", "positions_angstrom": [[1.367, 3.552, 9.106], [0.509, 5.494, 10.497], [6.919, 4.818, 9.636], [4.603, 4.458, 12.516], [2.68, 0.043, 7.311], [1.785, 3.06, 7.61], [7.221, 2.867, 5.994], [4.695, 9.827, 12.889], [9.026, 10.024, 11.004], [1.906, 1.447, 7.543], [6.54, 8.787, 11.315], [5.037, 8.581, 11.915], [5.672, 4.278, 8.698], [10.403, 5.778, 18.335], [5.032, 7.143, 12.661], [3.459, 10.0, 8.657], [1.291, 2.801, 16.291], [0.466, 3.497, 6.684], [2.461, 7.602, 8.636], [1.733, 3.946, 15.198], [6.526, 1.433, 5.593], [1.011, 8.15, 13.353], [8.234, 2.994, 7.347], [7.447, 9.969, 10.654], [9.153, 5.465, 6.617], [5.66, 5.669, 12.4], [7.165, 1.388, 12.825], [6.089, 9.77, 6.827], [6.88, 0.84, 11.324], [4.331, 0.875, 13.385], [8.081, 5.749, 8.935], [10.276, 9.018, 10.836], [10.238, 3.066, 11.155], [5.876, 3.805, 6.207], [2.702, 3.489, 14.022], [9.549, 7.555, 10.927], [6.281, 5.639, 10.902], [0.979, 3.956, 10.576], [10.291, 7.312, 7.93], [7.688, 7.738, 7.405], [4.943, 3.433, 7.518], [7.993, 0.279, 13.726], [8.811, 6.591, 7.738], [9.366, 3.856, 6.464], [3.839, 0.305, 6.163], [3.88, 8.479, 10.783], [5.399, 0.698, 6.56], [2.28, 3.882, 11.484], [8.974, 5.158, 12.07], [6.719, 5.492, 13.657], [5.644, 4.779, 16.265], [10.122, 6.22, 11.633], [8.762, 3.62, 11.562], [5.242, 8.067, 8.617], [7.738, 3.583, 10.304], [2.304, 5.148, 16.046], [3.756, 8.474, 9.189], [8.5, 3.417, 5.075], [6.584, 8.789, 7.995], [3.755, 1.885, 12.224], [0.562, 6.646, 12.87], [1.533, 9.385, 7.014], [3.312, 3.668, 7.308], [7.314, 9.8, 9.044], [5.8, 1.599, 13.656], [0.505, 9.265, 9.407], [5.182, 1.82, 7.75], [8.707, 0.729, 15.102], [8.088, 2.725, 12.738], [3.363, 3.422, 12.552], [1.046, 8.33, 8.193], [0.872, 9.118, 12.027], [8.624, 9.341, 22.255], [5.126, 0.277, 23.782], [6.959, 6.216, 18.037], [1.792, -0.123, 18.47], [1.516, 9.043, 20.013], [5.192, 5.03, 18.397], [8.616, 6.476, 19.957], [5.211, 6.498, 19.924], [10.4, 2.348, 19.68], [10.372, 5.209, 21.973], [1.62, 4.09, 22.259], [3.374, -0.047, 21.97], [3.373, 5.201, 21.964], [1.228, 7.237, 16.728], [10.374, -0.042, 21.962], [8.041, 2.104, 15.703], [1.927, 5.24, 18.117], [6.874, 6.677, 23.355], [1.622, 0.275, 23.783], [8.198, 7.4, 15.764], [5.063, -0.111, 18.39], [1.62, 2.717, 23.733], [3.4, 1.079, 18.076], [10.196, 1.337, 15.01], [5.119, 2.719, 23.737], [8.57, 4.964, 18.456], [3.372, 2.675, 21.777], [6.887, 8.852, 18.072], [6.859, 2.34, 19.738], [8.621, 5.529, 23.789], [8.52, 9.064, 20.145], [1.522, 3.824, 19.859], [3.629, 6.373, 18.017], [1.685, 1.308, 19.954], [10.373, 7.932, 21.776], [6.873, 7.93, 21.772], [6.92, 7.57, 19.718], [10.374, 6.679, 23.361], [5.123, 5.528, 23.778], [5.138, 3.82, 20.132], [10.374, 2.682, 21.775], [8.669, 3.795, 20.132], [3.374, 6.674, 23.352], [3.373, 7.926, 21.768], [10.375, 1.425, 23.357], [6.875, -0.042, 21.965], [6.874, 1.423, 23.36], [3.366, 2.494, 19.638], [8.626, 1.27, 20.015], [8.625, 0.276, 23.783], [1.623, 9.34, 22.254], [3.374, 1.424, 23.361], [10.427, 7.434, 19.68], [6.848, 3.631, 18.227], [8.623, 7.971, 23.728], [3.497, 7.674, 19.623], [5.123, 7.969, 23.726], [8.625, 2.717, 23.73], [5.123, 4.086, 22.258], [6.874, 5.205, 21.967], [8.624, 4.093, 22.26], [5.213, 9.082, 20.058], [6.901, 0.93, 18.171], [9.788, 3.247, 17.861], [1.626, 7.969, 23.727], [5.125, 9.34, 22.254], [5.086, 1.293, 19.896], [8.616, -0.17, 18.575], [1.626, 5.528, 23.784], [10.386, 0.738, 18.315], [6.868, 2.679, 21.779], [1.787, 6.551, 19.753], [1.67, 1.022, 15.338], [3.502, 9.417, 14.871], [1.261, 9.944, 16.497], [3.343, 0.718, 14.591], [6.518, 2.58, 16.643], [9.776, 3.115, 15.945], [2.775, 6.867, 15.524], [10.614, 8.512, 16.236], [10.294, 8.641, 14.358], [8.559, 10.022, 16.203], [6.796, 8.75, 16.178], [8.476, 4.7, 16.194], [2.372, 8.132, 14.157], [3.442, 9.07, 18.182], [6.971, 5.779, 15.506], [3.499, 3.842, 18.161], [5.684, 7.384, 15.629], [9.852, 8.594, 18.073], [0.173, 4.201, 14.66], [5.512, 10.087, 16.247]]}, "run_times": ["melt and quench of 2 cells with the learned potential PET-MAD, 64 runs (164 atoms): 2,127 to 5,883 s each on 4 vCPUs (AMD EPYC, Intel Xeon).", "r²SCAN relaxation, 125 runs (164 atoms): 100 to 627 s each on 16 vCPUs (AMD EPYC, Intel Xeon).", "HSE06 single point, 4 runs (164 atoms): 667 to 823 s each on 16 vCPUs (AMD EPYC, Intel Xeon)."]}